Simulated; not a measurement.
{"subject": "A step of wet etching: the Ti–O bond of Ti(OH)₃–OTi(OH)₃, attacked in water by F⁻, with 2 further water molecules", "context": "The cluster is a free molecule that stands for one site of TiO₂, with no lattice to hold it. A metal starts with at most four neighbours here, fewer than it has in many solids, and so may react far more easily than its film. Its levels include its uptake of water, which is taken to be fast, so they aren't like for like with a nonmetal's. It can take up only the case's own few waters, which it shares with any second metal, so it may still have too few. The etchant is met in ammonium fluoride and buffered HF. Clusters and etchants are crossed systematically, so this needn't be a workable etch, and one step's rate isn't a film's etch rate.", "cluster_smiles": "[OH][Ti]([OH])([OH])[O:2][Ti:1]([OH])([OH])[OH]", "etchant_smiles": "[F-:3]", "numbered_atoms": "1 is the centre, 2 leaves it, and 3 or an atom like it attacks. Protons on N, O, S and halogens are free to move, so the names are of the starting forms.", "total_charge": -1, "method": {"search": "A learned potential (OrbMol-v2), with a correction for the solvent that we fitted to DFT, searched at random for the complexes, intermediates and saddles, with protons passing directly or by way of the other molecules. It kept only paths on which the named etchant breaks the named bond, though a water may bind the centre too, and which leave the cluster's other bonds whole. So an attack by another of the molecules, on another bond or on a capping group may be faster. It also left out structures with a further bridge to a metal, which can be much lower. Most of that search ran on a quicker network that we taught to copy the potential, which then refined the lowest. A second search tried more of the waters on each metal, and other ways of sharing them and their protons, at the minima and saddles of the likelier paths, and a third did so again at those that then seemed to decide the barrier. DFT converged those that seemed clearly lower, and ωB97M-V chose among them. B3LYP-D4 binds each of a metal's ligands about 10 kJ/mol more weakly than ωB97M-V. That, and its liking for H₃O⁺, were then allowed for in choosing those forms, the paths and the side wells. All structures are closed shells, so no path by way of radicals, or of the solid's own electrons and holes, was searched.", "structures_and_vibrations": "B3LYP-D4 in PySCF, in a C-PCM continuum of water with SMD's radii (but at least 2 Å for metals), then converged the lowest candidates, followed each saddle downhill to both its ends by relaxations in short steps, and gave the vibrations, by differences of its forces. Its basis is def2-SVP on H to F, and def2-TZVP on heavier atoms without the main groups' f functions, with diffuse functions on N, chalcogens and halogens. Every structure, vibration and energy here is from DFT or beyond. ", "energies": "Final energies are single points by PySCF, in the def2-TZVPD basis with density fitting, in SMD's continuum of water at 25 °C, with SMD18's radii for Br and I and at least 2 Å for each metal. Elements past Kr have def2's scalar-relativistic core potentials, and there is no other relativity, no spin–orbit coupling and no counterpoise correction. The second continuum is C-PCM, with 1.2 times the van der Waals radii (1.32 Å for H, and at least 2.4 Å for metals) and no surface tensions. The values in a vacuum are on the same structures. There most ions with two or more negative charges don't bind their last electrons, which only the basis holds in. CCSD(T) is a composite estimate of its basis limit in a vacuum, with ωB97M-V's solvation energy added: Hartree–Fock in quadruple zeta, MP2's correlation extrapolated from triple and quadruple zeta (both by PySCF), and Psi4's DLPNO-CCSD(T) less its local MP2 in triple zeta, with its normal cut-offs, but for a tight one on pairs and looser ones on triples. The bases are jun-cc-pV(n+d)Z for H, B to F and Al to Cl, cc-pwCVnZ for the d block, and aug-cc-pwCVnZ less its highest diffuse shell for the heavier p block, with core potentials from Cu on. The d block's outer cores and the heavier p block's d shells are correlated, and other cores are frozen. On 14 small reactions of ours, the local approximation was 0.014 eV (0.6% of their mean size) from canonical CCSD(T) on average, and at most 0.04 eV (3%), and bound every complex a little too weakly. ωB97M-V was repeated in def2-QZVPPD, as a check of the basis. Psi4 repeated ωB97M-V as a second code, with PCMSolver's IEF-PCM on the same spheres, in the median of five tilings. It began from PySCF's orbitals in a small basis, and took from PySCF SMD's surface tensions and any core potentials' integrals.", "charges_and_bond_orders": "Charges, Wiberg's bond orders (both in intrinsic atomic orbitals) and frontier levels are ωB97M-V's in SMD. Atoms are numbered by their lines in that point's own structure, and angles are in degrees.", "free_energies": "A free energy adds to each method's energy the zero-point and thermal terms of a rigid rotor and harmonic oscillator, with Grimme's free-rotor entropy for soft modes, at 1 mol/L. Each state is the lowest arrangement that was found for it, with no symmetry number or entropy of conformers, so values are for one bond. Changes of conformer and of hydrogen bonds, the moves of protons away from an intermediate's centre or within the reactants' and products' complexes, and a metal's uptake of water are all taken to be fast.", "barriers_and_rates": "The barrier is the largest rise in free energy along the path, from the separate reactants, their complex, or any intermediate that is reached before that rise's top. B3LYP-D4, with estimated thermal terms, judges which minima off the path are so reached. But where such a minimum seemed deep enough to raise the barrier, and its way in lay within about 30 kJ/mol of that top, ωB97M-V at 25 °C settles it for all methods. Every method's barrier is along the path that is lowest by ωB97M-V, which needn't be its own lowest. Rates are Eyring's, with no tunnelling or recrossing. The continuum is that of pure water at 25 °C at every temperature, which is a rough stand-in for a hot or concentrated bath, and its own entropy is counted in the energy. Bringing molecules together costs a gas's entropy here, so a barrier from the separate reactants probably grows too fast with temperature, by roughly 15 kJ/mol in 100 K, and these rates give no reliable activation energy."}, "known_errors": "These calculations missed their check against measurements, in every method. On 31 measured rates of molecules in water, ωB97M-V's barriers are 13 kJ/mol (17%) off on average, which is over a hundredfold in rate. It orders 49 of 53 clearly different pairs of molecules' rates rightly, but its differences are about as far off as the measured ones are large. Against 19 etch rates of Si, Ge and their compounds, each taken as one site's barrier, it's 27 kJ/mol (30%) off, and orders only 16 of 21 clear pairs rightly, so it doesn't predict selectivities. Its 22 activation energies are 30 kJ/mol (51%) too low on average. No molecule tested an oxidation, fluoride's attack on Si, or any bond of Si or Ge but Si–O, and nothing tested HfO₂, ZrO₂, a low-k film or any III–V compound but AlN. For metals, ωB97M-V's barriers are 15 kJ/mol (29%) too low on average for eight exchanges on dissolved Al and Ga. Against nine etch rates of metals' oxides they are 44 (54%) too low, and order only 8 of 14 clear pairs rightly. In our own tests, three new searches in place of the one, with an earlier and less thorough way of following them up, moved 102 barriers by 4 kJ/mol (6%) on average, 13 of them by over 10, and by at most 26. Converging and vibrating the structures again in a triple-zeta basis on every atom moved 21 smaller cases' barriers by 1.2 kJ/mol (1.4%) on average, and by at most 4. The forces leave out the grid's response. Adding it, on a finer grid, moved 34 structures' free energies by 0.3 kJ/mol on average (0.4% of a typical barrier), and by at most 3.", "separate_reactants": {"about": "The zero of every level is the cluster alone at 1 mol/L, and the etchant together with its waters at 1 mol/L, each in the continuum. Its metal has taken up no more water there, so the other levels include any that it then binds.", "cluster": {"centre": "Ti6", "centre's_charge": 1.53, "centre's_neighbours": [{"atoms": "Ti6–O5", "group": "O(Ti), which leaves", "length_ang": 1.803, "bond_order": 0.99, "charge": -0.75, "hydrogen_bonds_accepted": 0}, {"atoms": "Ti6–O7", "group": "OH", "length_ang": 1.813, "bond_order": 0.99, "charge": -0.79, "hydrogen_bonds_accepted": 0, "angle_from_the_leaving_atom": 113}, {"atoms": "Ti6–O8", "group": "OH", "length_ang": 1.843, "bond_order": 0.87, "charge": -0.8, "hydrogen_bonds_accepted": 1, "angle_from_the_leaving_atom": 102}, {"atoms": "Ti6–O9", "group": "OH", "length_ang": 1.822, "bond_order": 0.96, "charge": -0.8, "hydrogen_bonds_accepted": 0, "angle_from_the_leaving_atom": 112}], "highest_filled_eV": -11.124, "lowest_empty_eV": 0.459}, "etchant_with_its_waters": {"molecules": "F⁻ + 2 H₂O", "highest_filled_eV": -10.877, "imaginary_modes_counted_as_real_per_cm": ["32i"]}}, "mechanism": "binding first: the metal takes a new group, beside its waters or in place of one, and the bond breaks afterwards", "lowest_path_found": [{"point": "the reactants' complex", "molecules": "Ti₂H₆O₇ + F⁻ + 2 H₂O", "free_energy_at_25_C_kJ_per_mol": {"ωB97M-V": -8.1, "PBE0-D3(BJ)": -17.3, "r²SCAN-D4": -22.2, "LC-ωPBE-D3(BJ)": -5.5, "ωB97M-V in C-PCM": -19.6}, "energy_without_thermal_terms_by_ωB97M-V_kJ_per_mol": -83.2, "centre": "Ti6", "centre's_charge": 1.5, "centre's_neighbours": [{"atoms": "Ti6–O5", "group": "O(Ti), which leaves", "length_ang": 1.824, "bond_order": 0.91, "charge": -0.79, "hydrogen_bonds_accepted": 0}, {"atoms": "Ti6–O7", "group": "OH", "length_ang": 1.795, "bond_order": 1.05, "charge": -0.81, "hydrogen_bonds_accepted": 0, "angle_from_the_leaving_atom": 107}, {"atoms": "Ti6–O8", "group": "OH", "length_ang": 1.82, "bond_order": 0.96, "charge": -0.83, "hydrogen_bonds_accepted": 0, "angle_from_the_leaving_atom": 107}, {"atoms": "Ti6–O9", "group": "OH", "length_ang": 1.838, "bond_order": 0.93, "charge": -0.82, "hydrogen_bonds_accepted": 0, "angle_from_the_leaving_atom": 112}]}, {"point": "saddle 1", "what": "Between the two ends of its descents, Ti6–F10 forms.", "unstable_mode_per_cm": "129i", "that_mode_mostly_changes": ["Ti6–F10"], "free_energy_at_25_C_kJ_per_mol": {"ωB97M-V": 5.7, "PBE0-D3(BJ)": 2.8, "r²SCAN-D4": -7.4, "LC-ωPBE-D3(BJ)": 12.1, "ωB97M-V in C-PCM": -8.9}, "energy_without_thermal_terms_by_ωB97M-V_kJ_per_mol": -68.9, "centre": "Ti6", "centre's_charge": 1.5, "centre's_neighbours": [{"atoms": "Ti6–O5", "group": "O(Ti), which leaves", "length_ang": 1.819, "bond_order": 0.92, "charge": -0.78, "hydrogen_bonds_accepted": 0}, {"atoms": "Ti6–O7", "group": "OH", "length_ang": 1.828, "bond_order": 0.94, "charge": -0.83, "hydrogen_bonds_accepted": 0, "angle_from_the_leaving_atom": 111}, {"atoms": "Ti6–O8", "group": "OH", "length_ang": 1.842, "bond_order": 0.91, "charge": -0.84, "hydrogen_bonds_accepted": 0, "angle_from_the_leaving_atom": 116}, {"atoms": "Ti6–O9", "group": "OH", "length_ang": 1.826, "bond_order": 0.98, "charge": -0.79, "hydrogen_bonds_accepted": 0, "angle_from_the_leaving_atom": 105}, {"atoms": "Ti6–F10", "group": "F", "length_ang": 2.684, "bond_order": 0.09, "charge": -0.68, "hydrogen_bonds_accepted": 2, "angle_from_the_leaving_atom": 83}]}, {"point": "intermediate 1", "what": "an intermediate with the bond whole, and a new group other than water on the metal", "molecules": "Ti₂H₆O₇F⁻ + 2 H₂O", "free_energy_at_25_C_kJ_per_mol": {"ωB97M-V": -30.8, "PBE0-D3(BJ)": -27.6, "r²SCAN-D4": -36.1, "LC-ωPBE-D3(BJ)": -27.1, "ωB97M-V in C-PCM": -40.3}, "energy_without_thermal_terms_by_ωB97M-V_kJ_per_mol": -113.8, "centre": "Ti6", "centre's_charge": 1.52, "centre's_neighbours": [{"atoms": "Ti6–O5", "group": "O(Ti), which leaves", "length_ang": 1.776, "bond_order": 1.11, "charge": -0.79, "hydrogen_bonds_accepted": 0}, {"atoms": "Ti6–O7", "group": "OH", "length_ang": 1.864, "bond_order": 0.85, "charge": -0.85, "hydrogen_bonds_accepted": 0, "angle_from_the_leaving_atom": 115}, {"atoms": "Ti6–O8", "group": "OH", "length_ang": 1.868, "bond_order": 0.84, "charge": -0.85, "hydrogen_bonds_accepted": 0, "angle_from_the_leaving_atom": 114}, {"atoms": "Ti6–O9", "group": "OH₂", "length_ang": 2.157, "bond_order": 0.32, "charge": -0.75, "hydrogen_bonds_accepted": 0, "angle_from_the_leaving_atom": 92}, {"atoms": "Ti6–F10", "group": "F", "length_ang": 1.852, "bond_order": 0.7, "charge": -0.56, "hydrogen_bonds_accepted": 0, "angle_from_the_leaving_atom": 100}]}, {"point": "saddle 2", "what": "Between the two ends of its descents, Ti6–O5 breaks.", "unstable_mode_per_cm": "109i", "that_mode_mostly_changes": ["O5–Ti6"], "free_energy_at_25_C_kJ_per_mol": {"ωB97M-V": 10.6, "PBE0-D3(BJ)": 10.2, "r²SCAN-D4": 1.0, "LC-ωPBE-D3(BJ)": 13.8, "ωB97M-V in C-PCM": -5.9}, "energy_without_thermal_terms_by_ωB97M-V_kJ_per_mol": -66.0, "centre": "Ti6", "centre's_charge": 1.54, "centre's_neighbours": [{"atoms": "Ti6–O5", "group": "O(Ti), which leaves", "length_ang": 2.873, "bond_order": 0.08, "charge": -0.77, "hydrogen_bonds_accepted": 2}, {"atoms": "Ti6–O7", "group": "OH", "length_ang": 1.787, "bond_order": 1.06, "charge": -0.79, "hydrogen_bonds_accepted": 0, "angle_from_the_leaving_atom": 81}, {"atoms": "Ti6–O8", "group": "OH", "length_ang": 1.804, "bond_order": 1.01, "charge": -0.81, "hydrogen_bonds_accepted": 0, "angle_from_the_leaving_atom": 81}, {"atoms": "Ti6–O9", "group": "OH", "length_ang": 1.837, "bond_order": 0.9, "charge": -0.84, "hydrogen_bonds_accepted": 0, "angle_from_the_leaving_atom": 66}, {"atoms": "Ti6–F10", "group": "F", "length_ang": 1.816, "bond_order": 0.77, "charge": -0.53, "hydrogen_bonds_accepted": 0, "angle_from_the_leaving_atom": 169}]}, {"point": "the products' complex", "molecules": "TiH₃O₄⁻ + TiH₃O₃F + 2 H₂O", "free_energy_at_25_C_kJ_per_mol": {"ωB97M-V": 3.9, "PBE0-D3(BJ)": -1.7, "r²SCAN-D4": -3.4, "LC-ωPBE-D3(BJ)": 2.8, "ωB97M-V in C-PCM": -4.0}, "energy_without_thermal_terms_by_ωB97M-V_kJ_per_mol": -73.7, "centre": "Ti6", "centre's_charge": 1.56, "centre's_neighbours": [{"atoms": "Ti6–O5", "group": "OH(Ti), which leaves", "length_ang": 3.822, "bond_order": 0, "charge": -0.85, "hydrogen_bonds_accepted": 1}, {"atoms": "Ti6–O7", "group": "OH", "length_ang": 1.803, "bond_order": 1.01, "charge": -0.82, "hydrogen_bonds_accepted": 0}, {"atoms": "Ti6–O8", "group": "OH", "length_ang": 1.804, "bond_order": 0.99, "charge": -0.8, "hydrogen_bonds_accepted": 1}, {"atoms": "Ti6–O9", "group": "OH", "length_ang": 1.796, "bond_order": 1.04, "charge": -0.81, "hydrogen_bonds_accepted": 0}, {"atoms": "Ti6–F10", "group": "F", "length_ang": 1.821, "bond_order": 0.75, "charge": -0.54, "hydrogen_bonds_accepted": 0}]}], "barrier": {"at_25_C_kJ_per_mol": {"ωB97M-V": 41.4, "PBE0-D3(BJ)": 37.8, "r²SCAN-D4": 37.1, "LC-ωPBE-D3(BJ)": 40.9, "ωB97M-V in C-PCM": 36.3}, "range_over_the_methods_kJ_per_mol": 5.1, "that_range_as_percent_of_ωB97M-V's_barrier": 12, "by_ωB97M-V_it_runs": "from intermediate 1 to saddle 2", "its_parts_by_ωB97M-V_kJ_per_mol": {"energy_in_a_vacuum": 0.2, "the_continuum": 47.6, "zero_point_energy": -7.6, "thermal_enthalpy": -2.1, "minus_T_times_entropy": 3.3}, "the_same_rise_by_the_structures'_B3LYP-D4_kJ_per_mol": 44.1, "the_same_rise_in_repeats_kJ_per_mol": {"ωB97M-V/def2-QZVPPD": 42.1, "ωB97M-V by Psi4": 41.6}}, "rates": [{"celsius": 25, "barrier_by_ωB97M-V_kJ_per_mol": 41.4, "log10_of_the_rate_per_second_with_1_mol_per_L_of_etchant": {"ωB97M-V": 5.5, "PBE0-D3(BJ)": 6.2, "r²SCAN-D4": 6.3, "LC-ωPBE-D3(BJ)": 5.6, "ωB97M-V in C-PCM": 6.4}}, {"celsius": 80, "barrier_by_ωB97M-V_kJ_per_mol": 41.9, "log10_of_the_rate_per_second_with_1_mol_per_L_of_etchant": {"ωB97M-V": 6.7, "PBE0-D3(BJ)": 7.2, "r²SCAN-D4": 7.3, "LC-ωPBE-D3(BJ)": 6.7, "ωB97M-V in C-PCM": 7.4}}], "another_path": {"mechanism": "binding first: the metal takes a new group, beside its waters or in place of one, and the bond breaks afterwards", "points": ["the reactants' complex", "saddle 1", "intermediate 1", {"point": "saddle 3", "what": "Between the two ends of its descents, H19 moves from O11 to O5 and H20 moves from O7 to O11.", "unstable_mode_per_cm": "442i", "that_mode_mostly_changes": ["O5–H19", "O11–H19"], "free_energy_at_25_C_kJ_per_mol": {"ωB97M-V": 21.8, "PBE0-D3(BJ)": 19.1, "r²SCAN-D4": 4.9, "LC-ωPBE-D3(BJ)": 25.1, "ωB97M-V in C-PCM": 12.5}, "energy_without_thermal_terms_by_ωB97M-V_kJ_per_mol": -56.7, "centre": "Ti6", "centre's_charge": 1.55, "centre's_neighbours": [{"atoms": "Ti6–O5", "group": "O(Ti), which leaves", "length_ang": 1.946, "bond_order": 0.64, "charge": -0.84, "hydrogen_bonds_accepted": 1}, {"atoms": "Ti6–O7", "group": "OH", "length_ang": 1.923, "bond_order": 0.69, "charge": -0.86, "hydrogen_bonds_accepted": 1, "angle_from_the_leaving_atom": 86}, {"atoms": "Ti6–O8", "group": "OH", "length_ang": 1.843, "bond_order": 0.92, "charge": -0.84, "hydrogen_bonds_accepted": 0, "angle_from_the_leaving_atom": 92}, {"atoms": "Ti6–O9", "group": "OH", "length_ang": 1.867, "bond_order": 0.84, "charge": -0.85, "hydrogen_bonds_accepted": 0, "angle_from_the_leaving_atom": 93}, {"atoms": "Ti6–F10", "group": "F", "length_ang": 1.882, "bond_order": 0.64, "charge": -0.59, "hydrogen_bonds_accepted": 0, "angle_from_the_leaving_atom": 174}], "other_changing_bonds": [{"atoms": "O5–H19", "length_ang": 1.323, "bond_order": 0.32}, {"atoms": "O7–H20", "length_ang": 1.711, "bond_order": 0.12}, {"atoms": "O11–H19", "length_ang": 1.124, "bond_order": 0.5}]}, {"point": "intermediate 2", "what": "an intermediate with the bond whole, and a new group other than water on the metal", "molecules": "Ti₂H₆O₇F⁻ + 2 H₂O", "free_energy_at_25_C_kJ_per_mol": {"ωB97M-V": -13.5, "PBE0-D3(BJ)": -7.4, "r²SCAN-D4": -17.2, "LC-ωPBE-D3(BJ)": -7.9, "ωB97M-V in C-PCM": -22.0}, "energy_without_thermal_terms_by_ωB97M-V_kJ_per_mol": -96.5, "centre": "Ti6", "centre's_charge": 1.54, "centre's_neighbours": [{"atoms": "Ti6–O5", "group": "OH(Ti), which leaves", "length_ang": 2.1, "bond_order": 0.38, "charge": -0.81, "hydrogen_bonds_accepted": 0}, {"atoms": "Ti6–O7", "group": "OH", "length_ang": 1.833, "bond_order": 0.94, "charge": -0.83, "hydrogen_bonds_accepted": 0, "angle_from_the_leaving_atom": 88}, {"atoms": "Ti6–O8", "group": "OH", "length_ang": 1.836, "bond_order": 0.93, "charge": -0.83, "hydrogen_bonds_accepted": 0, "angle_from_the_leaving_atom": 86}, {"atoms": "Ti6–O9", "group": "OH", "length_ang": 1.869, "bond_order": 0.83, "charge": -0.86, "hydrogen_bonds_accepted": 0, "angle_from_the_leaving_atom": 86}, {"atoms": "Ti6–F10", "group": "F", "length_ang": 1.851, "bond_order": 0.71, "charge": -0.56, "hydrogen_bonds_accepted": 0, "angle_from_the_leaving_atom": 177}]}, {"point": "saddle 4", "what": "Between the two ends of its descents, Ti6–O5 breaks.", "unstable_mode_per_cm": "77i", "that_mode_mostly_changes": ["O5–Ti6"], "free_energy_at_25_C_kJ_per_mol": {"ωB97M-V": 13.9, "PBE0-D3(BJ)": 12.8, "r²SCAN-D4": 7.1, "LC-ωPBE-D3(BJ)": 14.8, "ωB97M-V in C-PCM": 4.2}, "energy_without_thermal_terms_by_ωB97M-V_kJ_per_mol": -65.5, "centre": "Ti6", "centre's_charge": 1.54, "centre's_neighbours": [{"atoms": "Ti6–O5", "group": "OH(Ti), which leaves", "length_ang": 3.056, "bond_order": 0.06, "charge": -0.85, "hydrogen_bonds_accepted": 0}, {"atoms": "Ti6–O7", "group": "OH", "length_ang": 1.777, "bond_order": 1.1, "charge": -0.78, "hydrogen_bonds_accepted": 0, "angle_from_the_leaving_atom": 76}, {"atoms": "Ti6–O8", "group": "OH", "length_ang": 1.795, "bond_order": 1.03, "charge": -0.8, "hydrogen_bonds_accepted": 0, "angle_from_the_leaving_atom": 77}, {"atoms": "Ti6–O9", "group": "OH", "length_ang": 1.842, "bond_order": 0.89, "charge": -0.83, "hydrogen_bonds_accepted": 0, "angle_from_the_leaving_atom": 71}, {"atoms": "Ti6–F10", "group": "F", "length_ang": 1.819, "bond_order": 0.75, "charge": -0.53, "hydrogen_bonds_accepted": 0, "angle_from_the_leaving_atom": 174}]}, "the products' complex"], "barrier_at_25_C_kJ_per_mol": {"ωB97M-V": 52.6, "PBE0-D3(BJ)": 46.7, "r²SCAN-D4": 43.2, "LC-ωPBE-D3(BJ)": 52.1, "ωB97M-V in C-PCM": 52.9}}, "net_reaction": {"about": "That bond's reaction with the neutral reagent, between separate molecules in the continuum with no explicit water, each at 1 mol/L but for water, which is pure. Against eight measured equilibria, ωB97M-V's net reactions are 28 kJ/mol (109%) too favourable for the four in which HF replaces a borate's OH, and 6 (47%) off on average for the rest. Against the NBS tables (Wagman et al., J. Phys. Chem. Ref. Data 11, Suppl. 2, 1982), ωB97M-V in SMD hydrates a lone HF 14 kJ/mol (43%) too weakly, and a water 4 kJ/mol (16%) too strongly, which by itself makes the side with HF too high.", "smiles": "F + [OH][Ti]([OH])([OH])[O][Ti]([OH])([OH])[OH] >> [OH][Ti]([OH])([OH])[F] + [OH][Ti]([OH])([OH])[OH]", "free_energy_at_25_C_kJ_per_mol": {"ωB97M-V": -37.7, "PBE0-D3(BJ)": -33.2, "r²SCAN-D4": -36.6, "LC-ωPBE-D3(BJ)": -39.4, "CCSD(T)": -19.1, "ωB97M-V in C-PCM": -35.1}, "energy_without_thermal_terms_by_ωB97M-V_kJ_per_mol": -18.0}, "starts_in_the_search": 9866, "series": ["M(OH)₃–OM(OH)₃, in which what changes is the element M", "Ti(OH)₃–OTi(OH)₃ with each etchant"], "structures_ang": {"the separate cluster": ["O -1.790 0.089 1.139", "Ti -1.067 1.429 0.166", "O -0.587 2.858 1.194", "O -2.197 2.038 -1.131", "O 0.405 0.627 -0.563", "Ti 1.207 -0.985 -0.468", "O 2.856 -0.917 0.282", "O 0.030 -1.947 0.574", "O 1.415 -1.752 -2.107", "H -1.312 -0.775 1.121", "H -0.229 2.789 2.094", "H -2.827 1.477 -1.610", "H 3.134 -0.312 0.989", "H 0.258 -2.747 1.076", "H 0.703 -1.872 -2.757"], "the reactants' complex": ["O -3.417 -1.582 1.228", "Ti -1.805 -0.973 0.589", "O -1.870 -1.007 -1.230", "O -0.433 -1.962 1.191", "O -1.479 0.747 1.098", "Ti -0.190 2.010 0.834", "O 1.342 1.329 1.477", "O -0.066 2.299 -0.959", "O -0.615 3.604 1.645", "F 1.961 -1.120 1.250", "O 2.465 -1.147 -1.295", "O 0.346 0.040 -2.444", "H -3.525 -2.011 2.092", "H -1.098 -0.679 -1.759", "H 0.533 -1.662 1.231", "H 1.625 0.360 1.406", "H 0.116 1.540 -1.571", "H -0.368 3.819 2.559", "H 2.566 -2.073 -1.560", "H 2.293 -1.172 -0.311", "H 1.146 -0.423 -2.068", "H 0.471 0.063 -3.404"], "saddle 1": ["O 0.478 1.646 -2.056", "Ti -0.999 1.544 -1.005", "O -2.321 2.570 -1.773", "O -0.611 2.077 0.674", "O -1.499 -0.194 -0.803", "Ti -1.324 -1.720 0.171", "O 0.372 -2.391 0.058", "O -2.119 -1.704 1.832", "O -2.342 -2.967 -0.691", "F -0.094 -0.078 1.900", "O 2.237 -0.584 1.029", "O 2.910 1.096 -1.006", "H 1.390 1.467 -1.696", "H -3.182 2.718 -1.351", "H -0.390 1.285 1.266", "H 1.157 -1.883 0.371", "H -1.574 -1.099 2.378", "H -2.359 -3.079 -1.655", "H 1.381 -0.312 1.479", "H 2.863 -0.803 1.735", "H 3.311 1.895 -0.633", "H 2.716 0.517 -0.226"], "intermediate 1": ["O 2.373 -0.003 -2.883", "Ti 1.068 0.108 -1.846", "O 0.400 1.876 -1.807", "O -0.321 -1.051 -2.401", "O 1.601 -0.382 -0.104", "Ti 1.285 -0.403 1.644", "O 1.205 1.276 2.450", "O 0.683 -2.050 2.289", "O -0.824 -0.067 1.339", "F 3.002 -0.696 2.274", "O -1.869 -1.863 -0.360", "O -1.272 2.327 0.236", "H -2.167 2.439 -0.119", "H 0.816 2.608 -2.285", "H -0.234 -1.630 -3.172", "H 0.401 1.816 2.459", "H -0.261 -2.218 2.427", "H -1.243 -0.751 0.745", "H -1.046 0.820 0.938", "H -1.600 -2.759 -0.105", "H -1.315 -1.642 -1.157", "H -0.681 2.244 -0.561"], "saddle 2": ["O 3.045 1.481 -0.672", "Ti 1.750 0.378 0.079", "O 1.224 1.035 1.766", "O 2.370 -1.404 0.202", "O 0.356 0.290 -0.874", "Ti -1.333 -2.020 -0.615", "O -1.739 -1.189 0.913", "O 0.280 -2.826 -0.567", "O -1.638 -1.050 -2.146", "F -2.513 -3.393 -0.759", "O -1.472 1.263 1.887", "O -1.508 2.265 -0.721", "H 2.920 1.958 -1.506", "H 1.883 1.345 2.407", "H 3.104 -1.663 0.780", "H -1.655 -0.261 1.291", "H 1.119 -2.393 -0.236", "H -0.974 -0.331 -2.177", "H -1.622 1.750 1.045", "H -0.484 1.251 1.968", "H -2.285 1.956 -1.210", "H -0.827 1.555 -0.853"], "the products' complex": ["O -2.063 2.865 1.715", "Ti -1.204 1.561 1.144", "O -2.165 0.720 -0.257", "O 0.486 2.115 0.482", "O -0.911 0.299 2.532", "Ti 1.878 -1.401 0.548", "O 0.612 -2.358 -0.307", "O 2.061 0.178 -0.304", "O 1.333 -1.055 2.224", "F 3.454 -2.315 0.575", "O -1.210 -1.163 -1.868", "O 1.097 0.022 -2.973", "H 0.239 -0.392 -2.745", "H -3.023 1.067 -0.543", "H 0.790 3.033 0.488", "H -0.094 -1.976 -0.899", "H 1.513 0.978 -0.017", "H 0.468 -0.575 2.413", "H -1.231 0.446 3.434", "H -1.631 -0.467 -1.286", "H -1.937 -1.674 -2.254", "H 1.539 0.094 -2.102"], "saddle 3": ["O 0.660 2.551 -1.251", "Ti -0.384 1.804 -0.162", "O -0.699 2.876 1.342", "O -2.034 1.377 -0.997", "O 0.461 0.199 0.352", "Ti 2.117 -0.712 -0.115", "O 1.041 -2.285 -0.371", "O 2.473 0.486 -1.470", "O 2.878 -0.356 1.553", "F 3.614 -1.750 -0.585", "O -1.008 -1.606 1.046", "O -3.098 -1.003 -0.363", "H -2.784 -0.090 -0.618", "H -0.276 3.739 1.460", "H -2.177 1.587 -1.932", "H 1.526 -3.106 -0.544", "H 1.894 1.290 -1.505", "H 2.389 0.245 2.136", "H -0.398 -0.688 0.830", "H -0.421 -2.222 0.517", "H -1.870 -1.469 0.521", "H -3.904 -0.867 0.158"], "intermediate 2": ["O 0.417 2.386 -1.772", "Ti -0.495 1.819 -0.488", "O -0.888 3.154 0.750", "O -2.097 1.011 -1.081", "O 0.598 0.449 0.317", "Ti 1.963 -0.923 -0.498", "O 0.570 -2.089 -0.740", "O 2.295 0.356 -1.773", "O 2.790 -0.881 1.178", "F 3.238 -2.092 -1.157", "O -0.828 -0.684 2.326", "O -2.029 -1.477 -0.006", "H -2.177 -0.595 -0.438", "H -0.521 4.049 0.691", "H -2.306 0.962 -2.027", "H -0.369 -1.893 -0.506", "H 1.702 1.140 -1.875", "H 2.507 -0.208 1.816", "H 0.167 0.065 1.129", "H -0.362 -1.417 2.754", "H -1.379 -1.103 1.624", "H -2.795 -2.028 -0.226"], "saddle 4": ["O -0.988 3.420 0.791", "Ti -0.784 1.792 0.497", "O -2.448 0.902 0.407", "O 0.167 1.533 -1.156", "O 0.254 0.985 1.834", "Ti 1.867 -1.402 0.815", "O 0.200 -2.013 0.874", "O 2.095 -0.179 -0.478", "O 2.514 -0.912 2.469", "F 2.944 -2.792 0.346", "O -0.623 -0.516 -2.790", "O -1.920 -1.565 -0.580", "H -1.505 -1.301 -1.436", "H -3.304 1.354 0.422", "H 0.460 2.301 -1.668", "H -0.633 -1.846 0.320", "H 1.425 0.504 -0.773", "H 2.000 -0.306 3.026", "H 0.656 1.515 2.538", "H 0.180 -1.016 -3.000", "H -0.309 0.249 -2.246", "H -2.248 -0.706 -0.211"]}, "run_times": ["search by a learned potential (OrbMol-v2) plus a model of solvation, 5 runs (7 to 22 atoms): 68 to 1,478 s each on 16 vCPUs (AMD EPYC, Intel Xeon).", "convergence of saddles, with the descents to their ends, by B3LYP-D4 in C-PCM water, in PySCF, 11 runs (22 atoms): 503 to 1,307 s each on 8 vCPUs (AMD EPYC, Intel Xeon).", "relaxation of the lowest candidates by B3LYP-D4 in C-PCM water, in PySCF, 9 runs (15 to 22 atoms): 62 to 559 s each on 8 vCPUs (AMD EPYC, Intel Xeon).", "vibrations by B3LYP-D4 in C-PCM water, in PySCF, 9 runs (15 to 22 atoms): 313 to 1,212 s each on 16 vCPUs (AMD EPYC).", "def2-TZVPD single points in PySCF, in four functionals in SMD water, and in ωB97M-V also in C-PCM and a vacuum, 21 runs (2 to 22 atoms): 11 to 1,799 s each on 4 vCPUs (AMD EPYC, Intel Xeon).", "search by a learned potential (OrbMol-v2) plus a model of solvation, 4 runs (2 to 9 atoms): 11 to 398 s each on 4 vCPUs (AMD EPYC, Intel Xeon).", "relaxation of the lowest candidates by B3LYP-D4 in C-PCM water, in PySCF, 4 runs (2 to 9 atoms): 12 to 163 s each on 4 vCPUs (AMD EPYC, Intel Xeon).", "vibrations by B3LYP-D4 in C-PCM water, in PySCF, 4 runs (2 to 9 atoms): 7 to 149 s each on 4 vCPUs (AMD EPYC).", "ωB97M-V/def2-QZVPPD single point in SMD water, in PySCF, 8 runs (22 atoms): 230 to 354 s each on 16 vCPUs (AMD EPYC, Intel Xeon).", "ωB97M-V/def2-QZVPPD single point in SMD water, in PySCF (15 atoms): 283 s on 8 vCPUs (AMD EPYC).", "ωB97M-V/def2-QZVPPD single point in SMD water, in PySCF (7 atoms): 26 s on 4 vCPUs (Intel Xeon)."]}